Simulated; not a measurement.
{"formula": "Mg5Zn6Al", "space_group": "Immm", "property": "relaxed structure and formation energy", "method": {"name": "r²SCAN", "program": "dft", "known_error": "On alloys and other crystals with few anions or none in our tests, it missed measured formation enthalpies by 0.05 eV per atom and volumes by 1.5% on average. Its competing phases and elements may have used any of our builds. Put on one zero, their energies agreed within 0.13 meV per atom in nine of ten, but about one magnetic run in fifty ended in another state."}, "notes": ["The hull is built from a list of measured and predicted phases of these elements, in the same method. Most of those were relaxed by a learned potential and then loosely by DFT, which in a few left the potential's cell as it was.", "The states at the Fermi level are averaged over about 0.1 eV.", "A label such as Mg1 counts that element's sites, in the structure's order.", "The formation energy is relative to hcp Mg, hcp Zn and fcc Al.", "Our list of phases has no other structure of this formula, so none was compared."], "caution": "Some of these results are doubtful; see the notes after them.", "values": {"formation_energy_eV_per_atom": -0.04, "energy_above_hull_meV_per_atom": 90, "cohesive_energy_eV_per_atom": 1.79, "band_gap_eV": 0.0, "states_at_fermi_level_per_eV_per_atom": 0.29, "unenhanced_sommerfeld_coefficient_mJ_per_K2_per_mol_of_atoms": 0.68, "density_g_per_cm3": 4.4, "volume_Å3_per_atom": 17.01, "magnetic_order": "none", "dimensions_of_bonding": 3, "is_polar": false, "nearest_neighbours_Å": {"Zn–Al": 2.68, "Mg–Zn": 2.77}, "neighbours": {"Mg1": "8 Zn (4 at 2.79 and 4 at 2.91 Å), 2 Al at 3.21 Å and 4 Mg at 3.22 Å", "Mg2": "8 Zn (4 at 2.77 and 4 at 2.81 Å) and 4 Mg at 3.21 Å", "Mg3": "8 Zn (2 at 2.85, 2 at 2.86 and 4 at 2.87 Å) and 6 Mg (4 at 3.21 and 2 at 3.22 Å)", "Zn1": "2 Al at 2.73 Å, 6 Mg (2 at 2.81, 2 at 2.85 and 2 at 2.91 Å) and 5 Zn (1 at 2.88 and 4 at 3.20 Å)", "Zn2": "1 Al at 2.68 Å, 7 Mg at 2.77 to 2.87 Å and 3 Zn (1 at 3.03 and 2 at 3.20 Å)", "Al": "8 Zn (4 at 2.68 and 4 at 2.73 Å) and 2 Mg at 3.21 Å"}, "lowest_mixture_of_other_formulas": [{"formula": "MgZn2", "space_group": "P6_3/mmc", "share_of_atoms": 0.5, "formation_energy_eV_per_atom": -0.165, "structure_is_from": "the Materials Project"}, {"formula": "Mg3Zn2Al", "space_group": "Fd-3m", "share_of_atoms": 0.5, "formation_energy_eV_per_atom": -0.094, "structure_is_by_analogy": true}], "energy_above_that_mixture_meV_per_atom": 90}, "structure": {"cell": {"a": 4.63, "b": 6.412, "c": 13.746}, "sites": [["Mg", "2a", 0, 0, 0], ["Mg", "4i", 0, 0, 0.3246], ["Mg", "4j", 0.5, 0, 0.1628], ["Zn", "4h", 0, 0.2249, 0.5], ["Zn", "8l", 0, 0.264, 0.161], ["Al", "2d", 0.5, 0, 0.5]], "relaxed_in": "r²SCAN", "before_relaxation": {"source": "a calculated one from the Alexandria database", "space_group": "C2/m", "cell": {"a": 7.99, "b": 13.979, "c": 4.667, "beta": 125.2}, "sites": [["Mg", "2a", 0, 0, 0], ["Mg", "4g", 0, 0.3257, 0], ["Mg", "4h", 0, 0.1633, 0.5], ["Zn", "4i", 0.2706, 0, 0.7708], ["Zn", "8j", 0.2383, 0.3383, 0.738], ["Al", "2d", 0, 0.5, 0.5]]}}, "notes_on_the_results": {"notes": ["DFT reaches this structure both by itself and after a learned potential has taken the relaxation's first steps. No distortion of lower symmetry was looked for, except any that an order of spins or orbitals brings, so the crystal may be unstable against one.", "In a separate calculation of its elastic constants at 0 K, a strain lowered the structure's energy, so it came out mechanically unstable. These values are for it undistorted.", "The crystal's relaxation began in space group C2/m with 12 atoms in the primitive cell, and ended within 0.03 Å of the higher symmetry of space group Immm.", "No lower state came from starting with parallel spins."]}, "run_times": {"relaxation_and_ground_state": ["The learned potential PET-MAD, first guess at the structure, which DFT may not use (12 atoms): 13 s on 4 vCPUs (AMD EPYC).", "r²SCAN single point, 3 runs (12 atoms): from 10 s (160 k-points, light settings) to 16 s (54 k-points, spin-polarised) on 4 vCPUs (AMD EPYC), summing to 40 s.", "r²SCAN single point, 2 runs (12 atoms, 160 k-points, spin-polarised, light settings): 7 to 8 s each on 16 vCPUs (AMD EPYC).", "r²SCAN relaxation, 4 runs (12 atoms): from 11 s (64 k-points, 8 steps) to 21 s (440 k-points, 4 steps) on 16 vCPUs (AMD EPYC), summing to 65 s.", "r²SCAN single point with band energies (12 atoms, 250 k-points, bands at 346 k-points): 15 s on 16 vCPUs (AMD EPYC).", "Together these used 29 vCPU-minutes."]}}